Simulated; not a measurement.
{"formula": "SrEuF4", "space_group": "P4/mmm", "property": "refractive index and optical absorption", "method": {"name": "r²SCAN by independent particles, moved to HSE06's gap, without excitons, local fields, phonons or spin–orbit coupling", "program": "dft", "known_error": "We have no test on magnets, and in our tests on 54 other crystals with direct gaps over 1.2 eV, it missed the refractive index measured below the gap by 3% on average."}, "notes": ["The onsets share the error of HSE06's gap. In our tests on three rock-salt chalcogenides of divalent europium, HSE06's gap was 1 to 1.5 eV narrower than the measured one, and we have no test on its other compounds.", "The remaining notes are on the crystal's structure and ground state.", "r²SCAN can make the volume of a compound of divalent Eu 5% too small.", "r²SCAN puts europium's filled 4f states too high, so the real gap may be much wider than r²SCAN's.", "r²SCAN can choose the wrong magnetic order, or give one to a crystal that really has none."], "caution": "Some of these results are doubtful; see the notes after them.", "structure": {"cell": {"a": 4.1, "c": 5.802}, "sites": [["Sr", "1a", 0, 0, 0], ["Eu", "1d", 0.5, 0.5, 0.5], ["F", "4i", 0, 0.5, 0.249]], "relaxed_in": "r²SCAN", "starting_structure": "a calculated one, made by putting other elements into a structure from the Materials Project or the Crystallography Open Database and relaxing it with the learned potential PET-OMat"}, "values": {"refractive_index_at_long_wavelengths": 1.54, "electronic_permittivity": 2.36, "refractive_index_at_589_nm": 1.56, "refractive_index_at_589_nm_by_polarisation": {"across c": 1.57, "along c": 1.55}, "birefringence_at_long_wavelengths": 0.008, "birefringence_at_589_nm": 0.012, "abbe_number": null, "onset_of_direct_absorption_at_1_per_μm_eV": 3.6, "onset_above_band_gap_eV": 1.01, "onset_of_direct_absorption_at_10_per_μm_eV": 3.96, "direct_absorption_at_589_nm_per_μm": 0, "efficiency_of_an_ideal_solar_cell_0.5_μm_thick_by_direct_absorption_percent": 0.9}, "ground_state": {"method": "r²SCAN", "program": "dft", "energy_above_hull_meV_per_atom": 1, "magnetic_order": "ferromagnetic", "kind_of_order_is_decided_in_this_method": false}, "notes_on_the_results": {"notes": ["Every transition is moved up by 2.33 eV, which makes the least direct gap 2.65 eV, as in HSE06. The band gap in HSE06 is 2.59 eV, and without phonons nothing is absorbed between the two.", "The transition across r²SCAN's least direct gap, at Γ, is forbidden or nearly so: its Kane energy 2|p|²/m is under 0.01 eV. No transition at that point up to 3.0 eV higher has a mean Kane energy of 1 eV.", "Direct absorption that is under 1 per μm, but can still matter in a thick piece, begins at the least direct gap of 2.65 eV.", "Some polarisation reaches 1 per μm at 3.59 eV, and at 3.72 eV all of them do, a spread of 0.13 eV. By axis, it is first reached at 3.59 eV across c and 3.72 eV along c.", "Up to 10 eV, the mean ε₂, smoothed by 0.1 eV, has 5 peaks, of which the lowest in energy and the most prominent are 1.2 at 4.2 eV, 0.53 at 6.4 eV, 0.41 at 7.0 eV and 0.28 at 8.3 eV.", "The mean index rises by 0.0226 from 656 to 486 nm, for an Abbe number of 24.9, which doesn't count, since the crystal absorbs at or near those wavelengths.", "Sunlight (AM1.5G) offers 5.1 mA/cm² above the band gap of 2.59 eV, of which a film 500 nm thick on a mirror, with no reflection at its front, absorbs 0.5 by direct transitions. With only the radiative loss of a perfect absorber with that gap, a film's efficiency would be 0.9%. That is as uncertain as the absorption near the edge.", "The shift exceeds the gap that it corrects, so the strength of the absorption near the edge is uncertain. Where that absorption is strong, the index is uncertain too, even at long wavelengths. In a magnet one shift for all transitions is crude, and those within an ion's own shell, which colour many such crystals, are missing. r²SCAN misplaces the f levels of Eu, so the transitions from or to them are unreliable.", "The remaining notes are on the crystal's structure and ground state.", "The magnetic order is undecided, since the lowest states are too close to rank with confidence.", "The gap depends on the order: in r²SCAN and on the same k-points, another state, with opposed spins and no net moment, has a gap that is 0.12 eV wider."]}, "run_times": {"this_property": ["HSE06 single point (6 atoms, 64 k-points, spin-polarised): 9 s on 16 vCPUs (Intel Xeon).", "r²SCAN single point with independent-particle optics (6 atoms, 392 k-points, 196-point k-mesh for the optics, 69 bands, k·p interpolation between the k-points, spin-polarised): 44 s on 4 vCPUs (Intel Xeon).", "r²SCAN single point with independent-particle optics (6 atoms, 392 k-points, 1 k-point for the optics, 25 empty bands, spin-polarised): 40 s on 4 vCPUs (Intel Xeon).", "Together these used 8.0 vCPU-minutes."]}}